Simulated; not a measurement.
{"formula": "MgSiO3", "space_group": "C2/c", "property": "surface energy and band edges", "of": {"face": "(1 1 0)", "termination": "O, with Mg at 0.46 Å beneath it as cut"}, "method": {"name": "r²SCAN on a slab, with HSE06 for the band edges that are marked so", "program": "dft", "known_error": "In our tests on ten faces, ionisation energies were on average 0.4 eV off in HSE06 and 0.8 in r²SCAN, and up to 1.1 and 1.7 too low (MgO), and seven faces' affinities 0.3 and 0.4 eV off on average, and up to 0.9 and 1.2; the surface energy is untested."}, "notes": ["The band edges are the crystal's own, and leave out the face's states in the gap.", "The cut breaks 17.7 Mg–O (2.05 to 2.19 Å) bonds per nm², for the two new faces together.", "The slab is bare and stoichiometric. A learned potential (PET-OMat) chose its cut and starting positions, from which r²SCAN relaxed it, with its middle held. A reconstruction may have been missed.", "The remaining notes are on the crystal's structure and ground state.", "The gap in r²SCAN is typically 20 to 30% too narrow, by our tests."], "caution": "Some of these results are doubtful; see the notes after them.", "structure": {"cell": {"a": 10.064, "b": 8.719, "c": 5.309, "beta": 112.5}, "sites": [["Mg", "4e", 0, 0.0976, 0.25], ["Mg", "4e", 0, 0.7378, 0.25], ["Si", "8f", 0.2081, 0.4097, 0.2039], ["O", "8f", 0.1183, 0.0931, 0.6647], ["O", "8f", 0.1222, 0.2521, 0.1579], ["O", "8f", 0.1513, 0.4709, 0.8827]], "relaxed_in": "r²SCAN", "starting_structure": "a calculated one from the Materials Project", "slab": {"atoms": 60, "thickness_A": 19.1, "surface_cell": {"a": 5.31, "b": 6.66, "gamma": 73.2}}}, "values": {"surface_energy_J_per_m2": 1.07, "ionisation_energy_eV": 7.92, "electron_affinity_eV": 2.43, "ionisation_energy_hse06_eV": 8.75, "electron_affinity_hse06_eV": 2.17, "gap_at_face_eV": 4.81, "filled_surface_states_above_valence_top_eV": 0.68, "tensile_surface_stress_averaged_over_directions_N_per_m": 1.3, "outer_atoms_move_out_from_slab_middle_A": {"O": 0.04}}, "ground_state": {"method": "r²SCAN", "program": "dft", "energy_above_hull_meV_per_atom": 7, "magnetic_order": "none"}, "notes_on_the_results": {"notes": ["The surface stress isn't converged with thickness: a thinner slab gives 1.5 N/m.", "The remaining notes are on the crystal's structure and ground state.", "The crystal lies 7 meV per atom above another structure of this formula, a measured one (COD 1548551) in space group P2_1/c."]}, "run_times": {"this_property": ["The learned potential PET-OMat, first guess at the structure, which DFT may not use (20 atoms): 9 s on 4 vCPUs (Intel Xeon).", "The learned potential PET-OMat, screening and relaxations of candidate slabs, 3 runs (at most 128 atoms): from 4.3 min (1 face) to 16 min (13 faces) on 16 vCPUs (AMD EPYC), summing to 25 min.", "r²SCAN relaxation in a fixed cell (40 atoms, 12 k-points, cell with vacuum, 5 steps): 3 s on one H100 GPU.", "r²SCAN relaxation in a fixed cell, 5 runs (cell with vacuum): from 13 s (60 atoms, 8 k-points, 5 steps) to 55 s (100 atoms, 9 k-points, 10 steps) on 16 vCPUs (AMD EPYC), summing to 2.3 min.", "r²SCAN single point, 7 runs (cell with vacuum): from 10 s (60 atoms, 6 k-points) to 42 s (100 atoms, 16 k-points) on 16 vCPUs, summing to 2.4 min.", "r²SCAN single point, 4 runs: from 7 s (20 atoms, 4×4×4 k-mesh) to 12 s (40 atoms, 6 k-points, cell with vacuum) on 4 vCPUs (AMD EPYC), summing to 35 s.", "r²SCAN single point with band energies, 3 runs (cell with vacuum): from 39 s (60 atoms, 16 k-points, bands at 29 k-points) to 73 s (100 atoms, 16 k-points, bands at 20 k-points) on 16 vCPUs (AMD EPYC), summing to 2.9 min.", "r²SCAN single point with band energies, 2 runs (20 atoms, bands at 1 k-point): 5 s (30 k-points) and 6 s (36 k-points) on 4 vCPUs (AMD EPYC).", "HSE06 single point with band energies (20 atoms, 30 k-points, bands at 1 k-point): 16 s on 16 vCPUs (AMD EPYC).", "HSE06 single point, 2 runs (6 k-points, cell with vacuum): 3.6 min (40 atoms) and 5.8 min (60 atoms) on 16 vCPUs (AMD EPYC).", "Together these used 11 vCPU-hours and 3 s of an H100.", "These runs were for 3 cuts of its faces together."]}}